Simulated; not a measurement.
{"formula": "SrCaGeS4", "space_group": "P2_1/m", "property": "dielectric response", "method": {"name": "r²SCAN perturbation theory, at 0 K", "program": "dft", "known_error": "In our tests against measurements, in r²SCAN, electronic permittivities of main-group and closed-shell compounds were typically 4% too high (65 crystals)."}, "notes": ["The indices and the reflectance, at normal incidence, hold well below the gap and above the vibrations, and the polarisability is by Clausius and Mossotti's relation. A single permittivity is a mean over directions, and the single index and the reflectance follow from the mean electronic permittivity. The principal indices are listed lowest first, and the birefringence is their spread.", "Tensors have x along a and y in the plane of a and b, and a Born tensor is that of the atom at its site's listed position, with a row for each direction of the field. An element's sites are numbered in the structure's order.", "The listed frequencies are harmonic, at Γ and transverse, with each degenerate set given once, and a negative one is imaginary. Stability away from Γ wasn't calculated.", "The remaining notes are on the crystal's structure and ground state.", "The gap in r²SCAN is typically 20 to 30% too narrow, by our tests."], "caution": "Some of these results are doubtful; see the notes after them.", "values": {"static_permittivity": null, "electronic_permittivity": 4.67, "ionic_permittivity": null, "refractive_index": 2.16, "principal_refractive_indices": [2.148, 2.165, 2.168], "birefringence": 0.02, "reflectance_below_the_gap": 0.135, "electronic_polarisability_Å3_per_formula_unit": 22.3, "static_permittivity_tensor": null, "electronic_permittivity_tensor": [[4.69, 0, -0.01], [0, 4.7, 0], [-0.01, 0, 4.61]], "born_charges_e": [{"site": "Sr", "mean": 2.75, "tensor": [[2.47, 0, 0.18], [0, 2.44, 0], [-0.09, 0, 3.34]]}, {"site": "Ca", "mean": 2.36, "tensor": [[2.73, 0, -0.31], [0, 2.34, 0], [0, 0, 2.02]]}, {"site": "Ge", "mean": 2.58, "tensor": [[2.72, 0, 0.01], [0, 2.39, 0], [0, 0, 2.62]]}, {"site": "S1", "mean": -2.05, "tensor": [[-2.61, 0, 0.61], [0, -1.49, 0], [0.75, 0, -2.06]]}, {"site": "S2", "mean": -1.96, "tensor": [[-1.79, 0, -0.47], [0, -1.49, 0], [-0.6, 0, -2.59]]}, {"site": "S3", "mean": -1.84, "tensor": [[-1.76, 0.02, -0.02], [-0.12, -2.09, -0.04], [-0.03, 0.03, -1.66]]}], "infrared_active_frequencies_cm-1": [-72, 27, 97, 105, 131, 142, 149, 160, 168, 187, 187, 205, 240, 271, 384, 387, 405, 428], "permittivity_that_each_adds": null, "other_optical_frequencies_cm-1": [-18, 77, 79, 85, 98, 101, 105, 126, 134, 150, 171, 194, 195, 200, 204, 248, 263, 388, 391, 405, 419], "highest_polar_longitudinal_frequency_cm-1": 458}, "structure": {"cell": {"a": 6.623, "b": 6.696, "c": 8.032, "beta": 107.45}, "sites": [["Sr", "2e", 0.2447, 0.25, 0.4373], ["Ca", "2e", 0.2737, 0.25, 0.9451], ["Ge", "2e", 0.7328, 0.25, 0.8132], ["S", "2e", 0.9242, 0.25, 0.6311], ["S", "2e", 0.9263, 0.25, 0.0863], ["S", "4f", 0.4924, 0.0026, 0.2426]], "relaxed_in": "r²SCAN", "starting_structure": "a calculated one from the Alexandria database"}, "ground_state": {"method": "r²SCAN", "program": "dft", "energy_above_hull_meV_per_atom": 26, "magnetic_order": "none"}, "notes_on_the_results": {"notes": ["The static permittivity is too unsure to count as a result. A vibration at Γ is imaginary, at 72i cm⁻¹, so in r²SCAN the crystal would distort, unless zero-point motion or heat holds it. The ions' response holds only at a minimum. Moving the atoms along the vibration at 72i cm⁻¹ would lower the space group to P2_1. From the electrons and the real vibrations alone, the static permittivity would be 13.0 along b, and from 9.83 to 10.5 in the plane of a and c, with a mean of 11.1. That leaves out a polar vibration that came out imaginary or at zero, so a real crystal's value may be far higher for a field along that vibration's dipole.", "The lowest optical vibration's kinetic energy is 72% S and 20% Ca, and the highest one's 68% S and 30% Ge.", "By site, the lowest vibration's kinetic energy is 59% S2 and 20% Ca.", "The structure's symmetry forbids piezoelectricity."]}, "run_times": {"this_property": ["r²SCAN DFPT Γ-point phonons, permittivity and Born charges with their ground state (14 atoms, 48 k-points, further k-points of its own for the field's response): 98 s on 16 vCPUs (Intel Xeon)."]}}